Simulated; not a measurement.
{"formula": "InCl", "space_group": "P2_13", "property": "relaxed structure and ground state", "method": {"name": "vdW-DF2", "program": "VASP 6.6.1", "in_general": "The crystal is relaxed with density functional theory in VASP, a plane-wave PAW code, using vdW-DF2, a nonlocal van der Waals functional, with spin. DFT starts from a learned potential's guess (PET-MAD or PET-OMat) where that lies near the starting structure, and from the starting structure too where the guess goes far. A few collinear magnetic orders are tried wherever a moment survives, and the relaxation keeps the starting symmetry unless such an order lowers it. All this is at 0 K, for perfectly ordered crystals, without zero-point energy, spin–orbit coupling or a Hubbard U. VASP gives the energies, forces and stresses, and our own optimiser moves the atoms and the cell, with the stress corrected for the finite cutoff."}, "values": {"volume_Å3_per_atom": 34.77, "density_g_per_cm3": 3.59, "formation_energy_eV_per_atom": -1.22, "band_gap_eV": 2.2, "least_direct_gap_eV": 2.2, "magnetic_order": "none"}, "structure": {"cell": {"a": 13.055}, "sites": [["In", "4a", 0.0173, 0.0173, 0.0173], ["In", "4a", 0.4813, 0.4813, 0.4813], ["In", "12b", 0.0159, 0.7534, 0.7656], ["In", "12b", 0.0149, 0.7517, 0.2646], ["Cl", "4a", 0.2174, 0.2174, 0.2174], ["Cl", "4a", 0.7828, 0.7828, 0.7828], ["Cl", "12b", 0.0016, 0.284, 0.9663], ["Cl", "12b", 0.0127, 0.2845, 0.465]], "relaxed_in": "vdW-DF2", "starting_structure": "a measured one from the Crystallography Open Database", "before_relaxation": {"space_group": "P2_13", "cell": {"a": 12.368}, "sites": [["In", "4a", 0.032, 0.032, 0.032], ["In", "4a", 0.469, 0.469, 0.469], ["In", "12b", 0.028, 0.752, 0.778], ["In", "12b", 0.0292, 0.7487, 0.2788], ["Cl", "4a", 0.2029, 0.2029, 0.2029], ["Cl", "4a", 0.7983, 0.7983, 0.7983], ["Cl", "12b", 0.004, 0.304, 0.9472], ["Cl", "12b", 0.0097, 0.3025, 0.45]]}}, "measured": ["Measured at an unlisted temperature: a = 12.368 Å (Acta Crystallographica 20, 905, 1966; COD 2310999). The relaxed volume is 17.6% larger. In the measured cell, the relaxed fractional coordinates put the farthest atom 0.34 Å from its measured place."], "notes_on_the_results": {"notes": ["Relaxed InCl: space group P2_13, 64 atoms in the primitive cell, 34.77 Å³ per atom, 3.59 g/cm³", "Neighbours: In1, In2 and In3 have 6 Cl (3 at 3.06 to 3.08 and 3 at 3.55 to 3.60 Å). In4 has 6 Cl at 3.05 to 3.58 Å [InCl₆ octahedron, uneven bonds, angles 77 to 109°]. Cl1, Cl2 and Cl4 have 6 In (3 at 3.05 to 3.08 and 3 at 3.56 to 3.60 Å). Cl3 has 6 In at 3.06 to 3.55 Å.", "Formation energy: −1.220 eV per atom, from tetragonal In (space group I4/mmm) and Cl₂ molecules.", "Magnetism: no moments survive from a start with parallel spins.", "Band gap (vdW-DF2): 2.20 eV, direct, at Γ."]}, "run_times": {"this_calculation": ["The learned potential PET-MAD, first guess at the structure, which DFT may not use (64 atoms): 14 s on 4 vCPUs (AMD EPYC).", "VASP, vdW-DF2 single point (64 atoms, 4 k-points, spin-polarised, light settings): 19 min on 32 vCPUs (AMD EPYC).", "The learned potential PET-OMat, finite-difference Hessian to precondition DFT's relaxation, 2 runs (64 atoms): 13 to 19 s each on 4 vCPUs (AMD EPYC).", "VASP, vdW-DF2 relaxation, 2 runs (64 atoms): 3.2 h (3×3×3 k-mesh, 5 steps) and 3.5 h (4 k-points, 9 steps) on 32 vCPUs (AMD EPYC).", "VASP, vdW-DF2 single point with band energies (64 atoms, 4 k-points, bands at 8 k-points): 63 min on 32 vCPUs (AMD EPYC).", "Together these used 256 vCPU-hours."]}}